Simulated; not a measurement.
{"formula": "KGdMnTe3", "space_group": "Cmcm", "property": "refractive index and optical absorption", "method": {"name": "r²SCAN+rVV10 by independent particles, moved to HSE06's gap, without excitons, local fields, phonons or spin–orbit coupling", "program": "dft", "known_error": "We have no test on magnets, and in our tests on 54 other crystals with direct gaps over 1.2 eV, it missed the refractive index measured below the gap by 3% on average."}, "notes": ["The onsets share the error of HSE06's gap. In our tests on 44 magnetic insulators of 3d metals, HSE06 missed the measured gap, mostly an edge of absorption, by 0.7 eV on average, and was usually too wide.", "The remaining notes are on the crystal's structure and ground state.", "Without a U, the gap in r²SCAN+rVV10 of a compound with moments on an open d shell can be several times too narrow.", "With spin–orbit coupling a gap in r²SCAN+rVV10 is usually too narrow, so it needn't be nearer the real one than the gap without.", "r²SCAN+rVV10 can choose the wrong magnetic order, or give one to a crystal that really has none."], "caution": "Some of these results are doubtful; see the notes after them.", "structure": {"cell": {"a": 4.428, "b": 15.373, "c": 11.734}, "sites": [["K", "4c", 0, 0.2502, 0.25], ["Gd", "4a", 0, 0, 0], ["Mn", "4c", 0, 0.5358, 0.25], ["Te", "4c", 0, 0.9292, 0.25], ["Te", "8f", 0, 0.3659, 0.5607]], "relaxed_in": "r²SCAN+rVV10", "starting_structure": "a calculated one from the Open Quantum Materials Database"}, "values": {"refractive_index_at_long_wavelengths": 2.57, "electronic_permittivity": 6.6, "refractive_index_at_589_nm": 2.94, "refractive_index_at_589_nm_by_polarisation": {"along a": 3.04, "along b": 2.68, "along c": 3.09}, "birefringence_at_long_wavelengths": 0.205, "birefringence_at_589_nm": 0.419, "abbe_number": null, "onset_of_direct_absorption_at_1_per_μm_eV": 2.4, "onset_above_band_gap_eV": 0.25, "onset_of_direct_absorption_at_10_per_μm_eV": 2.58, "direct_absorption_at_589_nm_per_μm": 0, "efficiency_of_an_ideal_solar_cell_0.5_μm_thick_by_direct_absorption_percent": 12.9}, "ground_state": {"method": "r²SCAN+rVV10", "program": "dft", "energy_above_hull_meV_per_atom": 4, "magnetic_order": "antiferromagnetic"}, "notes_on_the_results": {"notes": ["Every transition is moved up by 0.55 eV, which makes the least direct gap 2.30 eV, as in HSE06. The band gap in HSE06 is 2.15 eV, and without phonons nothing is absorbed between the two.", "The transition across r²SCAN+rVV10's least direct gap is forbidden or nearly so: its Kane energy 2|p|²/m is under 0.01 eV. The first transition at that point whose mean Kane energy is 1 eV or more lies 0.41 eV higher.", "Some polarisation reaches 1 per μm at 2.39 eV, and at 2.51 eV all of them do, a spread of 0.12 eV. By axis, it is first reached at 2.43 eV along a, 2.51 eV along b and 2.39 eV along c.", "Up to 9 eV, the mean ε₂, smoothed by 0.1 eV, has peaks of 6.6 at 3.2 eV, 5.9 at 4.4 eV and 7.7 at 5.5 eV.", "The mean index rises by 0.6505 from 656 to 486 nm, for an Abbe number of 3.0, which doesn't count, since the crystal absorbs at or near those wavelengths.", "Sunlight (AM1.5G) offers 11.5 mA/cm² above the band gap of 2.15 eV, of which a film 500 nm thick on a mirror, with no reflection at its front, absorbs 7.6 by direct transitions. With only the radiative loss of a perfect absorber with that gap, a film's efficiency would be 12.9%.", "In a magnet one shift for all transitions is crude, and those within an ion's own shell, which colour many such crystals, are missing. Its magnetic order, with its orbitals, has less symmetry than the given structure, and so adds to any difference between polarisations. Domains, or warmth, would average that part out. If p, d or f levels of Te form a band edge, spin–orbit coupling mixes them, which can brighten a weak or forbidden transition, though not one that parity forbids, and can shrink the spread between polarisations. r²SCAN+rVV10 misplaces the f levels of Gd, so the transitions from or to them are unreliable.", "Spin–orbit coupling, which is left out, narrows the band gap by an estimated 0.20 eV, and may move the onsets by as much. The absorption at 589 nm could then be much stronger.", "The remaining notes are on the crystal's structure and ground state.", "In its magnetic order, a distortion shifts atoms by up to 0.02 Å, which is averaged out in the structure that is given.", "The ground state's band edges weren't searched for again with spin–orbit coupling, so its gap with that may be too wide."]}, "run_times": {"this_property": ["HSE06 single point with band energies (24 atoms, 12 k-points, bands at 7 k-points, spin-polarised): 4.2 min on 32 vCPUs (Intel Xeon).", "PBEsol+U single point (24 atoms, 4 k-points, spin-polarised): 23 s on 4 vCPUs (Intel Xeon).", "HSE06 single point (24 atoms, 12 k-points, spin-polarised): 2.2 min on 32 vCPUs (Intel Xeon).", "r²SCAN+rVV10 single point with independent-particle optics (24 atoms, 60 k-points, 385 bands, k·p interpolation between the k-points, spin-polarised): 12 min on 16 vCPUs (Intel Xeon).", "r²SCAN+rVV10 single point with independent-particle optics (24 atoms, 60 k-points, 1 k-point for the optics, 115 empty bands, spin-polarised): 18 min on 16 vCPUs (Intel Xeon).", "Together these used 11 vCPU-hours."]}}